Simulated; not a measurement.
{"formula": "BaPtGeO6", "space_group": "P312", "property": "lattice thermal conductivity", "of": {"temperature_K": 600}, "method": {"name": "the phonons' Boltzmann equation with three-phonon, four-phonon and isotope scattering but none by electrons or spins, and wave-like tunnelling between branches, on forces from r²SCAN", "program": "The DFT code, phono3py 4.13 and FourPhonon 1.3, with our own scripts for the force constants", "known_error": "In our test of r²SCAN near 300 K on 7 crystals with such strongly damped phonons, it was typically a factor of 1.4 from the measured value, and mostly too low. None of those was a metal or a magnet, or held hydrogen."}, "notes": ["The crystal is taken as perfectly ordered, and any mixing of its elements on one kind of site, as in a solid solution, would usually lower the conductivity, and greatly if their masses differ widely.", "The conductivity is a mean over directions, for the perfect lattice as it is at 0 K, whether or not that survives to this temperature.", "The force constants were fitted to the forces in 78 randomly displaced supercells, without the long-range forces of Born charges, for which the crystal's gap in r²SCAN is too narrow.", "The forces are those of the antiferromagnetic state that was calculated, at 0 K. Heat that the spins carry is left out, and so is their scattering of phonons. That scattering would lower the lattice's part, above all where the spins are disordered. In our test at 300 K, MnF₂, MnO and MnTe, and NiO and Fe₂O₃ with a U, came out at 0.7 to 1.4 times their measured conductivities, but Cr₂O₃ at 3.4 times.", "The strongest bonds set the cubic forces' share, which says little of a loosely held atom.", "The carriers' medians are weighted by the heat that each mode carries, and that of the free path needn't be the product of the other two. These medians follow whichever modes still carry the heat, so more scattering can raise them.", "Branches are counted from the lowest at each wavevector.", "The phonons' mesh has 1,089 wavevectors, and a listed mode's share of the heat is that of all its equivalent wavevectors together. The modes nearest Γ also stand for the longer waves that the mesh misses, so their shares, and those of the lowest frequencies, depend on the mesh.", "Tunnelling between branches is in the conductivity, and is left out of the shares of the heat and of the medians.", "As calculated, the crystal has no gap, or one of under 0.1 eV. Heat that electrons carry, which is most of a good metal's, is left out, and so is their scattering of phonons.", "The heat capacity and the diffusivity too are the vibrations' alone.", "Wavevectors q are in the reciprocal axes of the conventional cell.", "The values leave out spin–orbit coupling.", "The remaining notes are on the crystal's structure and ground state.", "The magnetic orders were compared without spin–orbit coupling, which is strong on Pt, and can change which is lowest.", "r²SCAN can choose the wrong magnetic order, or give one to a crystal that really has none."], "caution": "Some of these results are doubtful; see the notes after them.", "structure": {"cell": {"a": 5.116, "c": 5.823}, "sites": [["Ba", "1a", 0, 0, 0], ["Pt", "1d", "1/3", "2/3", 0.5], ["Ge", "1f", "2/3", "1/3", 0.5], ["O", "6l", 0.3864, 0.0074, 0.6849]], "relaxed_in": "r²SCAN", "starting_structure": "a calculated one from the Alexandria database"}, "values": {"conductivity_W_per_m_K": 2.3, "conductivity_by_axis_W_per_m_K": {"a": 2.8, "b": 2.8, "c": 1.4}, "isotopically_pure_conductivity_W_per_m_K": 2.3, "conductivity_in_100_nm_grains_W_per_m_K": 2.0, "conductivity_by_axis_within_one_100_nm_grain_W_per_m_K": {"a": 2.4, "b": 2.4, "c": 1.2}, "frequency_below_which_heat_is_carried_in_100_nm_grains_cm-1": {"50%": 59, "90%": 164}, "percent_of_heat_by_the_lowest_three_branches_in_100_nm_grains": 69, "lattice_thermal_diffusivity_mm2_per_s": 0.89, "isochoric_heat_capacity_MJ_per_m3_K": 2.61, "heat_carriers": {"median_free_path_nm": 9.5, "median_speed_km_per_s": 2.3, "median_lifetime_ps": 4.4, "percent_of_heat_capacity_that_carries_half_the_heat": 2.1}, "frequency_below_which_heat_is_carried_cm-1": {"50%": 57, "90%": 156}, "percent_of_heat_by_frequency_cm-1": {"0 to 50": 40, "50 to 100": 41, "100 to 150": 7, "150 to 200": 4, "200 to 250": 1, "250 to 300": 2, "over 300": 4}, "percent_of_heat_by_branch": {"1": 25, "2": 23, "3": 25, "4": 6, "5": 2, "6": 6, "7 to 27": 12}, "modes_that_carry_the_most_heat": [{"branch": 3, "at": "q = (1/11, 0, 0)", "equivalent_wavevectors": 6, "frequency_cm-1": 38, "speed_km_per_s": 5.3, "lifetime_ps": 17, "percent_of_heat": 7.0}, {"branch": 3, "at": "q = (1/11, 0, 1/9)", "equivalent_wavevectors": 12, "frequency_cm-1": 45, "speed_km_per_s": 4.9, "lifetime_ps": 6.6, "percent_of_heat": 4.0}, {"branch": 2, "at": "q = (1/11, 0, 1/9)", "equivalent_wavevectors": 12, "frequency_cm-1": 26, "speed_km_per_s": 2.7, "lifetime_ps": 16, "percent_of_heat": 3.0}, {"branch": 1, "at": "q = (1/11, 0, 1/9)", "equivalent_wavevectors": 12, "frequency_cm-1": 22, "speed_km_per_s": 3.1, "lifetime_ps": 11, "percent_of_heat": 2.7}, {"branch": 3, "at": "q = (0, 0, 1/9)", "equivalent_wavevectors": 2, "frequency_cm-1": 28, "speed_km_per_s": 4.2, "lifetime_ps": 29, "percent_of_heat": 2.6}, {"branch": 2, "at": "q = (1/11, 0, 0)", "equivalent_wavevectors": 6, "frequency_cm-1": 21, "speed_km_per_s": 3.0, "lifetime_ps": 12, "percent_of_heat": 1.7}, {"branch": 3, "at": "q = (1/11, 0, 2/9)", "equivalent_wavevectors": 12, "frequency_cm-1": 59, "speed_km_per_s": 3.5, "lifetime_ps": 4.8, "percent_of_heat": 1.2}, {"branch": 2, "at": "q = (1/11, 1/11, 0)", "equivalent_wavevectors": 6, "frequency_cm-1": 32, "speed_km_per_s": 2.8, "lifetime_ps": 12, "percent_of_heat": 1.0}], "heat_capacity_weighted_anharmonic_linewidth_percent_of_frequency": 4.0, "cubic_forces_at_classical_thermal_displacements_percent_of_harmonic": 21, "four_phonon_percent_of_heat_carrying_phonons_scattering": 13, "tunnelling_percent_of_conductivity": 11}, "ground_state": {"method": "r²SCAN", "program": "dft", "energy_above_hull_meV_per_atom": 101, "magnetic_order": "antiferromagnetic"}, "notes_on_the_results": {"notes": ["The conductivity would be 15% higher without four-phonon scattering, and 1% lower in the relaxation-time approximation.", "Our own correction for the longest sound waves, which phono3py's mesh samples poorly, gives 8% of the conductivity.", "The grains' walls are taken to scatter every phonon. The conductivity in grains includes 0.26 W/(m K) of tunnelling, which was calculated again with the walls' scattering added to the modes' widths. The values by axis within one grain include tunnelling.", "Tunnelling isn't calculated again for the mean values without four-phonon scattering and with one isotope of each element, but is held at 0.26 W/(m K).", "By the fitted force constants, the lowest optical mode at Γ is 86 cm⁻¹, moving the atoms mostly perpendicular to c, with 72% of its kinetic energy on Ba and 15% on Pt; and the lowest mode of the waves that double the cell, at L, is 40 cm⁻¹, moving the atoms mostly perpendicular to c, with 36% of its kinetic energy on Ba, 30% on Pt, 22% on O and 11% on Ge. A mode can be low because its atoms are heavy, so these shares needn't show which atom is held most loosely.", "At 600 K its phonons are strongly damped. Heat then also shifts their frequencies, which is left out, and can change the value by a third or more.", "A separate calculation of its harmonic spectrum, by frozen waves, found no imaginary mode at its own wavevectors.", "The remaining notes are on the crystal's structure and ground state.", "Without a U, the gap in r²SCAN of a compound with moments on an open d shell can be several times too narrow.", "By the formula's charges, its Pt has four 5d electrons, and in an octahedron spin–orbit coupling usually leaves such an ion with no moment (J = 0). So the real crystal may well have no moments on Pt, and no order of them. In our tests K₂OsBr₆ and Ba₂YIrO₆ kept their moments even with the coupling, though both are really non-magnetic (Warzanowski et al., doi:10.1103/PhysRevB.108.125120, 2023; and Hammerath et al., arXiv:1707.06027, 2017)."]}, "run_times": {"this_property": ["Drawing of randomly displaced supercells: 2 s on 4 vCPUs (AMD EPYC).", "r²SCAN single point, 82 runs (spin-polarised): from 17 s (54 atoms, 18 k-points) to 7.7 min (90 atoms, 36 k-points) on 16 vCPUs, summing to 2.1 h.", "phono3py and FourPhonon, phonon Boltzmann transport with three-phonon scattering and randomly sampled four-phonon processes, after a fit of force constants to given forces (9 atoms, 1,089 three-phonon q-points): 5.5 min on 16 vCPUs (AMD EPYC).", "Together these used 35 vCPU-hours."]}}